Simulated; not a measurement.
{"formula": "FeV3S6", "space_group": "R-3", "property": "relaxed structure and formation energy", "method": {"name": "r²SCAN", "program": "dft", "known_error": "On magnetic metals in our tests, it missed measured formation enthalpies by 0.08 eV per atom and volumes by 2% on average. Its competing phases and elements may have used any of our builds. Put on one zero, their energies agreed within 0.13 meV per atom in nine of ten, but about one magnetic run in fifty ended in another state."}, "notes": ["A learned potential took the relaxation's first steps, and DFT finished it. No distortion of lower symmetry was looked for, except any that an order of spins or orbitals brings, so the crystal may be unstable against one.", "The hull is built from a list of measured and predicted phases of these elements, in the same method. Most of those were relaxed by a learned potential and then loosely by DFT, which in a few left the potential's cell as it was.", "In our tests the cohesive energies of 22 transition metals missed by 0.4 eV per atom on average, and a compound carries its elements' errors in proportion.", "The states at the Fermi level are averaged over about 0.1 eV.", "A label such as V1 counts that element's sites, in the structure's order.", "Through its 6 S, Fe shares faces with 2 V, and corners with 12 V. Through its 6 S, V1 shares edges with 6 V, and corners with 6 Fe. Through its 6 S, V2 shares a face with 1 Fe, edges with 6 V, and corners with 3 Fe.", "The formation energy is relative to ferromagnetic bcc Fe, bcc V and orthorhombic S₈.", "The relaxed crystal is itself among the listed phases, one from the Materials Project.", "Without a U, r²SCAN can turn an insulating sulfide or selenide with moments into a metal, as r²SCAN did GaV₄S₈ in our tests, though most such metals had no gap in HSE06 either.", "r²SCAN can give a metal moments that are too large, or that the real one lacks, and can choose the wrong order."], "caution": "Some of these results are doubtful; see the notes after them.", "values": {"formation_energy_eV_per_atom": -1.019, "energy_above_hull_meV_per_atom": 49, "cohesive_energy_eV_per_atom": 4.66, "band_gap_eV": 0.0, "states_at_fermi_level_per_eV_per_atom": 0.58, "unenhanced_sommerfeld_coefficient_mJ_per_K2_per_mol_of_atoms": 1.38, "density_g_per_cm3": 3.86, "volume_Å3_per_atom": 17.25, "magnetic_order": "ferrimagnetic", "kind_of_order_is_decided_in_this_method": true, "net_moment_μB_per_formula_unit": 1.0, "dimensions_of_bonding": 3, "is_polar": false, "nearest_neighbours_Å": {"V–S": 2.36, "Fe–S": 2.43}, "neighbours": {"Fe": "6 S at 2.43 Å and 2 V at 2.97 Å [FeS₆ octahedron]", "V1": "6 S at 2.41 Å [VS₆ octahedron]", "V2": "6 S (3 at 2.36 and 3 at 2.48 Å) and 1 Fe at 2.97 Å [VS₆ octahedron, angles 86 to 95°]", "S": "3 V (1 at 2.36, 1 at 2.41 and 1 at 2.48 Å) and 1 Fe at 2.43 Å"}, "shortest_distances_of_other_pairs_Å": {"V–V": 3.43}, "lowest_mixture_of_other_formulas": [{"formula": "V3S4", "space_group": "C2/m", "share_of_atoms": 0.7, "formation_energy_eV_per_atom": -1.304, "structure_is_from": "the Materials Project"}, {"formula": "FeS2", "space_group": "Pnnm", "share_of_atoms": 0.3, "formation_energy_eV_per_atom": -0.518, "structure_is_from": "the Materials Project"}], "energy_above_that_mixture_meV_per_atom": 49}, "structure": {"cell": {"a": 5.937, "c": 16.952}, "sites": [["Fe", "3a", 0, 0, 0], ["V", "3b", 0, 0, 0.5], ["V", "6c", 0, 0, 0.1754], ["S", "18f", -0.0016, 0.3385, 0.2483]], "relaxed_in": "r²SCAN", "before_relaxation": {"source": "a calculated one from the Alexandria database", "space_group": "R-3", "cell": {"a": 5.592, "c": 16.606}, "sites": [["Fe", "3a", 0, 0, 0], ["V", "3b", 0, 0, 0.5], ["V", "6c", 0, 0, 0.1686], ["S", "18f", 0.0005, 0.3349, 0.2544]]}}, "notes_on_the_results": {"notes": ["The FeS₂ in the mixture lies 11 meV per atom below its usual form, which is in space group Pa-3 (COD 7700358).", "Another structure of this formula, one built by analogy with a form of FeTa₃S₆, in space group P6_322, lies 10 meV per atom above the crystal.", "The Fe and V ions lie on a symmetry axis and, by a rough count from the net moment, may have their d level partly filled. Uniform strains that split it led to no clearly lower state, but no run started from a Jahn–Teller distortion that alternates from ion to ion. So r²SCAN could have missed a gap that needs such a distortion, or an order of the orbitals or charges."]}, "run_times": {"relaxation_and_ground_state": ["The learned potential PET-OMat, first guess at the structure, which DFT may not use (10 atoms): 9 s on 4 vCPUs (AMD EPYC).", "r²SCAN single point (10 atoms, 4×4×4 k-mesh, spin-polarised): 3.0 min on 4 vCPUs (Intel Xeon).", "r²SCAN single point (20 atoms, 196 k-points, spin-polarised, light settings): 2.7 min on 16 vCPUs (AMD EPYC).", "r²SCAN relaxation, 7 runs (spin-polarised): from 13 s (10 atoms, 320 k-points, 7 steps) to 2.2 min (20 atoms, 140 k-points, 10 steps) on 16 vCPUs, summing to 4.9 min.", "r²SCAN single point, 2 runs (10 atoms, light settings): 14 s (320 k-points) and 15 s (5×5×5 k-mesh, spin-polarised) on 4 vCPUs (Intel Xeon).", "r²SCAN single point, 33 runs (spin-polarised): from 5 s (10 atoms, 320 k-points, light settings) to 42 s (20 atoms, 280 k-points) on 16 vCPUs, summing to 8.0 min.", "r²SCAN single point with band energies, 3 runs (10 atoms, 648 k-points, spin-polarised): from 22 s (bands at 47 k-points) to 45 s (bands at 246 k-points) on 16 vCPUs (Intel Xeon), summing to 95 s.", "Together these used 4.8 vCPU-hours."]}}